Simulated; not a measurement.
{"formula": "NiRhPt6", "space_group": "P4/mmm", "property": "optical response and colour of a metal", "method": {"name": "r²SCAN", "program": "dft", "known_error": "In our tests on 21 metals, its reflectance near 633 nm missed the measured one by 4 percentage points in the median, but by 19 to 28 in copper, TiN and AuAl₂, and in an earlier test by 38 in VN."}, "notes": ["The spectrum is that of independent particles, without local fields or spin–orbit coupling. The free electrons' damping isn't calculated, but taken as 0.1 eV. The transitions between bands are smeared by 0.1 eV, and their lifetimes, which would smooth peaks and dips, are left out.", "A reflectance is a flat surface's at normal incidence, and the colour is that of its mirror reflection in daylight. They and ε are means over polarisations. The film is free-standing and has that mean ε, and the sunlight is AM1.5G. The sphere is far smaller than the wavelength, and a value for a range is a mean over photon energy.", "These are the figures of the magnetic order that is given, and can change much with that order. The plasma energy and colour can be far off if the moments are false.", "The lowest plasmon is taken as the first energy at which ε₁ rises through zero with an ε₂ under 2, or under 5 if that zero is sharp.", "The remaining notes are on the crystal's structure and ground state.", "The magnetic orders were compared without spin–orbit coupling, which is strong on Rh, and can change which is lowest.", "r²SCAN can give a metal moments that are too large, or that the real one lacks, and can choose the wrong order."], "structure": {"cell": {"a": 3.881, "c": 7.783}, "sites": [["Ni", "1a", 0, 0, 0], ["Rh", "1b", 0, 0, 0.5], ["Pt", "1c", 0.5, 0.5, 0], ["Pt", "1d", 0.5, 0.5, 0.5], ["Pt", "4i", 0, 0.5, 0.2457]], "relaxed_in": "r²SCAN", "starting_structure": "a calculated one from the Alexandria database"}, "values": {"unscreened_plasma_energy_of_free_electrons_eV": 6.32, "least_unscreened_plasma_energy_over_polarisations_eV": 5.77, "polarisation_of_plasmon_and_onset": "across c", "lowest_plasmon_eV": null, "interband_onset_eV": null, "reflectance_percent": {"450 nm": 72, "550 nm": 75, "633 nm": 75, "650 nm": 74}, "permittivity_at_633_nm": {"ε1": -21, "ε2": 29}, "interband_ε2": {"0.5 eV": 168, "0.75 eV": 82, "1 eV": 54, "1.25 eV": 43, "1.5 eV": 36, "2 eV": 28, "3 eV": 11, "5 eV": 4.6}, "plasmonic_quality_−ε1/ε2_at_633_nm": 0.74, "colour_CIELAB": {"L*": 89, "a*": -1, "b*": 2, "C*": 2}, "sunlight_absorbed_by_an_opaque_piece_percent": 22, "daylight_through_a_10_nm_film_percent": 15, "width_of_hyperbolic_range_eV": 0.0, "absorption_of_a_small_sphere_in_water_um2_per_um3": {"400 to 700 nm": 11, "700 to 1350 nm": 2.3}, "mean_interband_ε2_from_800_to_2500_nm": 66}, "ground_state": {"method": "r²SCAN", "program": "dft", "energy_above_hull_meV_per_atom": 9, "magnetic_order": "ferromagnetic"}, "notes_on_the_results": {"notes": ["The free electrons' plasma energy is 6.32 eV (6.6 across c and 5.8 along c). The plasmon is given for light polarised across c, where the crystal conducts best. That polarisation's ε₁ first rises through zero at 6.57 eV, but with an ε₂ of 3.4 that is too damped to count as a plasmon. With such a loss a zero counts only if its width is under a fifth of its energy, and this one's width is 3.51 eV. That polarisation has no plasmon up to 24 eV.", "For light polarised across c, the ε₂ of the transitions between bands is already over 1 at 0.3 eV, the lowest energy that is looked at, so no onset is given.", "The absorption of a small sphere of it in water has no strong, clear peak between 0.5 and 5 eV, but rises to 117 μm² per μm³ by 5 eV. The sphere's plasmon needs ε₁ near −3.5 and a small ε₂."]}, "run_times": {"this_property": ["r²SCAN single point with independent-particle optics (8 atoms, 800 k-points, 400-point k-mesh for the optics, 153 bands, k·p interpolation between the k-points, spin-polarised): 4.8 min on 4 vCPUs (AMD EPYC)."]}}